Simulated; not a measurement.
{"formula": "Mg3Al14O24", "space_group": "Cm", "property": "point defect", "of": {"defect": "Be on Al's site", "site": ["Al", "2a", 0.668, 0, 0.672]}, "method": {"name": "r²SCAN supercell at one k-point, searched from several starting structures in PBEsol, corrected for its size, and set against HSE06's band edges", "program": "VASP 6.6.1, with our DFT code for the band edges and the permittivity, and pydefect 0.10.1 for the correction", "known_error": "Twenty-four acceptors' levels were 0.26 eV from measured ones on average, and mostly too deep, and localised holes were up to 0.8 eV too deep; formation energies were 0.5 eV off for Schottky and Frenkel pairs, nearly all in halides, and a like calculation of neutral oxygen vacancies was 0.8 eV off."}, "notes": ["Charges from +1 to −1 were calculated, in a supercell of 82 atoms whose images lie 9.7 Å apart. There, at one mean-value k-point, away from Γ, VASP relaxed twelve defect structures with PBEsol, and then, with r²SCAN, the best at each charge that the defect held. A relaxation stops, often at its first step in the second functional, once it is predicted to gain under 4 meV more in the first or 8 meV in the second, and that gain is counted. One that runs out of steps may have up to 50 meV left. The size correction (after Kumagai and Oba) uses a static permittivity of 8.1 to 8.6 by axis. Of three sites it is on the one that is lowest at a charge of −1, by 0.35 and 1.11 eV in PBEsol. Its other charges were started only there, and on another site its levels may differ. Of the eleven sites that Al has, only three were calculated.", "The remaining notes are on the crystal's structure and ground state.", "The gap in r²SCAN is typically 20 to 30% too narrow, by our tests."], "caution": "Some of these results are doubtful; see the notes after them.", "values": {"host_band_gap_eV": 6.43, "stable_charges": [0, -1], "further_charges_may_be_stable": true, "transition_levels": [{"charges": "0/-1", "above_valence_band_eV": 1.94, "below_conduction_band_eV": 4.49, "kind": "hole localised at the defect"}], "formation_energy_with_fermi_level_at_valence_band_top_eV": {"0": 1.55, "-1": 3.49}, "formation_energy_with_fermi_level_in_mid_gap_eV": 0.27, "growth_for_these_energies": {"favours_the_defect": "most", "chemical_potentials_from_elements_at_0_K_eV": {"Be": -5.09, "Al": -6.62}, "in_equilibrium_with": ["the phases into which the crystal would decompose, in its place", "O₂ gas at 1000 K and 1 bar", "solid Al₂O₃ from the Materials Project", "solid MgAl₂O₄ from the Materials Project", "solid Mg₃BeAl₈O₁₆ from the Materials Project"]}, "unpaired_electrons": {"0": 1, "-1": 0}, "capture_of_a_carrier": {"charge_before": 0, "captures": "electron", "zero_phonon_line_eV": 4.49, "relaxation_energy_eV": 1.54, "mean_phonon_energy_meV": 78, "huang_rhys_factor": 19.8, "classical_barrier_to_nonradiative_capture_eV": 1.4, "emission_peak_if_radiative_eV": 2.94, "emission_width_at_300_K_eV": 0.86}}, "structure": {"cell": {"a": 18.573, "b": 5.679, "c": 8.019, "beta": 114.62}, "sites": [["Mg", "2a", 0, 0, 0], ["Mg", "2a", 0.1724, 0, 0.4174], ["Mg", "2a", 0.5067, 0, 0.755], ["Al", "2a", 0.0913, 0, 0.7106], ["Al", "2a", 0.3333, 0, 0.3383], ["Al", "2a", 0.4166, 0, 0.0467], ["Al", "2a", 0.588, 0, 0.2076], ["Al", "2a", 0.668, 0, 0.672], ["Al", "2a", 0.752, 0, 0.3736], ["Al", "2a", 0.8396, 0, 0.0851], ["Al", "2a", 0.9195, 0, 0.5448], ["Al", "4b", 0.004, 0.2481, 0.3804], ["Al", "4b", 0.1732, 0.2453, 0.0374], ["Al", "4b", 0.3337, 0.242, 0.7231], ["O", "2a", 0.0773, 0, 0.462], ["O", "2a", 0.0963, 0, 0.953], ["O", "2a", 0.2467, 0, 0.1356], ["O", "2a", 0.2669, 0, 0.6333], ["O", "2a", 0.4134, 0, 0.8079], ["O", "2a", 0.4235, 0, 0.2989], ["O", "2a", 0.5816, 0, 0.4526], ["O", "2a", 0.5979, 0, 0.9872], ["O", "2a", 0.7517, 0, 0.1263], ["O", "2a", 0.7557, 0, 0.6238], ["O", "2a", 0.9064, 0, 0.7604], ["O", "2a", 0.9242, 0, 0.3048], ["O", "4b", 0.0005, 0.2216, 0.608], ["O", "4b", 0.0052, 0.2798, 0.151], ["O", "4b", 0.1614, 0.2519, 0.7937], ["O", "4b", 0.1711, 0.2807, 0.279], ["O", "4b", 0.3358, 0.2706, 0.4615], ["O", "4b", 0.3471, 0.2528, 0.9654]], "relaxed_in": "r²SCAN", "starting_structure": "a calculated one from the Materials Project"}, "ground_state": {"method": "r²SCAN", "program": "our DFT code", "energy_above_hull_meV_per_atom": 21, "magnetic_order": "none"}, "notes_on_the_results": {"notes": ["Aligned by the mean electrostatic potential, HSE06's valence-band top lies 0.92 eV below r²SCAN's, and its conduction-band bottom 0.12 eV above r²SCAN's, whose gap is 5.40 eV with the supercell's settings. Unless it is said below, a deep level stays put while those edges move, so its depth changes by that edge's shift.", "At the level (0/−1) the hole is localised on a single O (one with 2 Al and 1 Be neighbours). Its energy is taken from the orbital that it empties, in the distorted cell with that orbital filled, since r²SCAN would spread it out, and moves with the valence-band top from r²SCAN to HSE06. It isn't known whether the defect can turn positive, since no starting structure put a second hole into the first one's distortion.", "At a charge of −1, it has 4 O at 1.62 to 1.87 Å, where Al had 4 O at 1.75 to 1.82 Å. At a charge of 0 the defect has the localised hole. 85% of its orbital is on one O. The O's bond to Be, of 1.62 Å, lengthens by 0.19 Å, and its 2 bonds to Al, of 1.86 Å, lengthen by 0.15 Å.", "These energies put the crystal 21 meV per atom above its competing phases of other formulas, which is within the functional's error, so it is taken as level with them, which narrows the chemical potentials' range or fixes them.", "At a charge of 0 the defect can capture an electron from the conduction-band bottom, which frees 4.49 eV. The atoms then move, by 1.4 amu^½ Å in mass-weighted distance, and give 1.54 eV to phonons, so the emission peaks at 2.94 eV. Of that relaxation, 0.49 eV is the correction for the cell's size, mostly for the ions' polarisation beyond it. The motion and its forces are only those within the cell. By the forces that set off that motion, the phonons' mean energy is 78 meV, and so the Huang–Rhys factor is 20. That makes the band 0.82 eV wide at half its height in the cold, and 0.86 eV at 300 K. The two states' parabolas cross 1.4 eV up, which is the classical barrier to capture without light. Any error in HSE06's gap passes into these energies. Stiff modes rule the phonons' mean energy, so the Huang–Rhys factor is a lower bound. In our tests in GaN, this method's emission peaks were 0.15 to 0.9 eV too low.", "These further numbers aren't settled. A state at a charge of +1 isn't counted, since this method can't put a further, loosely held hole on the same footing as the trapped first one. If it is counted, then by r²SCAN's own states, at +1, 0 and −1, without the trapped one, (+1/0) lies 0.69 eV above the valence-band top.", "By this method a hole also traps itself in the perfect crystal, by 1.22 eV, so no more than the rest of its depth binds it to the defect.", "O₂ is taken as no richer than at 1000 K and 1 bar, and all else is at 0 K. With the Fermi level less than 2.94 eV below the conduction-band bottom its energy is below zero, so it would form until it had pushed the Fermi level back.", "Only the nearest neighbours are listed, so longer bonds may be left out. HSE06 often makes so wide a gap too narrow, by a few tenths of an eV or, in the widest, by over 2 eV, so levels may lie further from one edge or both than is given, and one just inside the true gap may be missed. The edges' error also passes into the formation energies of charged states, and of those with a shallow or localised carrier."]}, "run_times": {"this_property": ["Our DFT code, r²SCAN single point (41 atoms, 24 k-points): 41 s on 4 vCPUs (Intel Xeon).", "Our DFT code, HSE06 single point (41 atoms, 16 k-points): 83 s on 16 vCPUs (AMD EPYC).", "Our DFT code, r²SCAN single point with band energies (41 atoms, 48 k-points, bands at 4 k-points): 14 s on 16 vCPUs (AMD EPYC).", "Our DFT code, r²SCAN DFPT Γ-point phonons, permittivity and Born charges with their ground state (41 atoms, 24 k-points, further k-points of its own for the field's response): 1.9 min on 16 vCPUs (AMD EPYC).", "pydefect, finite-size charge corrections, 19 runs: 2 to 3 s each on 4 vCPUs (AMD EPYC), summing to 40 s.", "Its runs, timed or not, include those on the perfect crystal, and any on an element, but not those behind its hull of competing phases."]}}